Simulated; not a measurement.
{"formula": "LaYCu2O4", "space_group": "P-3m1", "property": "elastic stiffness", "method": {"name": "r²SCAN, from the stresses under strains of about 1% with the atoms relaxed, at 0 K", "program": "dft", "known_error": "In our tests of r²SCAN on semiconductors and insulators without moments, the bulk modulus was typically 6% from the measured one (167 crystals), and the shear modulus 4%, mostly too high (57)."}, "notes": ["The constants are the independent ones, in Voigt's notation, with x along a and y in the plane of a and b.", "The first three moduli are a polycrystal's, as Hill's means of Reuss's and Voigt's bounds, and they give the sound speeds and the Debye temperature. The hydrostatic bulk modulus is a single crystal's, in the limit of zero pressure. The minimum conductivity is Cahill's estimate of what vibrations alone would carry in the same solid fully disordered, at high temperature, and isn't the crystal's.", "An elastically stable crystal can still have unstable vibrations.", "The remaining notes are on the crystal's structure and ground state.", "r²SCAN binds monovalent Cu in oxides too weakly against divalent Cu and the metal, by about 0.1 eV for each Cu atom in our test against measurement. So it makes Cu₂O unstable against CuO and Cu, though the real one is stable.", "r²SCAN puts Cu's and Ag's filled d levels too high, so such a compound's gap is typically 0.8 to 1.5 eV too narrow, and can close."], "caution": "Some of these results are doubtful; see the notes after them.", "values": {"bulk_modulus_GPa": 116, "shear_modulus_GPa": 29.0, "young_modulus_GPa": 80.3, "poisson_ratio": 0.38, "elastically_stable": true, "elastic_constants_GPa": {"C11": 168, "C12": 70.9, "C13": 87.3, "C33": 241, "C44": 11.6, "C14": -1.1}, "density_g_per_cm3": 5.2, "hydrostatic_bulk_modulus_GPa": 114, "bulk_modulus_bounds_GPa": [114, 119], "shear_modulus_bounds_GPa": [21.6, 36.4], "universal_anisotropy_index": 3.5, "bulk_over_shear_modulus": 4.01, "young_moduli_along_x_y_z_GPa": [125, 125, 177], "linear_compressibilities_along_x_y_z_per_TPa": [3.63, 3.63, 1.52], "longitudinal_sound_speed_km_per_s": 5.46, "transverse_sound_speed_km_per_s": 2.36, "mean_sound_speed_km_per_s": 2.67, "debye_temperature_K": 311, "minimum_lattice_thermal_conductivity_W_per_m_K": 0.87}, "structure": {"cell": {"a": 3.696, "c": 11.311}, "sites": [["La", "1a", 0, 0, 0], ["Y", "1b", 0, 0, 0.5], ["Cu", "2d", "1/3", "2/3", 0.2571], ["O", "2d", "1/3", "2/3", 0.0979], ["O", "2d", "1/3", "2/3", 0.4162]], "relaxed_in": "r²SCAN", "starting_structure": "a calculated one from the Open Quantum Materials Database"}, "ground_state": {"method": "r²SCAN", "program": "dft", "energy_above_hull_meV_per_atom": 55, "magnetic_order": "none"}, "notes_on_the_results": {"notes": ["The crystal is so anisotropic that its polycrystal's shear modulus, and what follows from that, is only a rough guide."]}, "run_times": {"this_property": ["r²SCAN relaxation in a fixed cell for the elastic constants, 4 runs (8 atoms, 192 k-points): from 9 s (3 steps) to 12 s (4 steps) on 16 vCPUs (AMD EPYC), summing to 41 s.", "r²SCAN relaxation in a fixed cell for the elastic constants (8 atoms, 192 k-points, 2 steps): 13 s on 4 vCPUs (AMD EPYC).", "Together these used 12 vCPU-minutes."]}}